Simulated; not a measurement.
{"formula": "CaPt2Al3", "space_group": "C2/m", "property": "Bader charges", "method": {"name": "r²SCAN, with Bader's analysis of the density", "program": "our DFT code", "known_error": "In our tests on over 100 crystals, our DFT code's and VASP's mean charges of an element differed by 0.01 e in the median, and by about 0.3 e at most, in perchlorates, where our DFT code's match a calculation with all the electrons."}, "notes": ["Sites are numbered by element in the order of the structure's list, and are given only where an element's atoms differ by 0.05 e or more.", "A Bader charge is not an oxidation state: in a salt it's usually smaller, and in an alloy it also counts how the atoms share the space.", "Our own script averages the atoms' charges, and gives any maximum of the density on a bond between two like atoms of a non-metal or metalloid to those atoms.", "Electrons between the atoms, as in an electride, count as an atom's unless the density has a maximum there.", "The values leave out spin–orbit coupling."], "values": {"mean_charges_e": {"Ca": 1.43, "Pt": -3.33, "Al": 1.74}, "charges_of_unlike_sites_e": {"Pt1": -3.4, "Pt2": -3.76, "Pt3": -2.84, "Al1": 1.57, "Al2": 1.61, "Al3": 1.95, "Al4": 1.73, "Al5": 1.77}, "mean_basin_volumes_Å3": {"Ca": 13.5, "Pt": 35.7, "Al": 8.2}}, "structure": {"cell": {"a": 16.439, "b": 4.17, "c": 10.057, "beta": 107.8}, "sites": [["Ca", "2a", 0, 0, 0], ["Ca", "4i", 0.16, 0, 0.7076], ["Pt", "4i", 0.1943, 0, 0.1318], ["Pt", "4i", 0.3616, 0, 0.5473], ["Pt", "4i", 0.4704, 0, 0.2232], ["Al", "2d", 0, 0.5, 0.5], ["Al", "4i", 0.0411, 0, 0.3522], ["Al", "4i", 0.2142, 0, 0.3952], ["Al", "4i", 0.323, 0, 0.0324], ["Al", "4i", 0.3735, 0, 0.7963]], "relaxed_in": "r²SCAN", "starting_structure": "a calculated one from the Alexandria database"}, "ground_state": {"method": "r²SCAN", "program": "our DFT code", "energy_above_hull_meV_per_atom": 37, "magnetic_order": "none"}, "notes_on_the_results": {"notes": ["The remaining notes are on the crystal's structure and ground state.", "Another structure of this formula, one built by analogy with a form of CaPd₂Al₃, in space group P6/mmm, lies 13 meV per atom below the crystal."]}, "run_times": {"this_property": ["Our DFT code, r²SCAN single point with Bader charges (18 atoms, 288 k-points): 35 s on 16 vCPUs (AMD EPYC)."]}}